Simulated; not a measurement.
{"title": "On bare Cu₂O(111), Hacac hands one acac to one Cu atom, while the rest of it bonds to an O atom", "sort": "barrier of a ligand's transfer to an oxide", "process": "A model of a step in thermal atomic layer etching. Materials and reagents are varied systematically, so this pair needn't be a known or workable etch.", "equation": "O* + Hacac → O–H* + acac*", "notation": "A star marks what is bound to the surface. Each gas is the one written molecule, though some would condense or form dimers, as those of Al and Ga do strongly. acac is acetylacetonate.", "surface": "bare Cu₂O(111). The reacting atom is one of the top Cu atoms, chosen for its low coordination. It starts with 1 O as neighbours. Only paths that hand the ligand to that atom were searched.", "series": [{"series": "On oxides, Hacac hands one acac to a metal atom, while the rest of it bonds to an O atom", "what_changes": "the surface", "here": "bare Cu₂O(111)"}, {"series": "On bare Cu₂O(111), HL hands one L to one Cu atom, while the rest of it bonds to an O atom", "what_changes": "the ligand L", "here": "acac"}], "method": {"slab": "The slab was cut from the bulk crystal, with 4 trilayers, of which the lowest 2 are held. Its back is bare and relaxed. A search with a learned potential then led to a lower form of its top, which DFT confirmed and relaxed. For this record DFT relaxed all but the 48 held atoms of the slab's 96 (Cu₆₄O₃₂), in a periodic cell of 11.96 by 11.96 Å at 120° (1.24 nm²) that is 27.5 Å high.", "dft": "Plane-wave PAW DFT, with a cutoff of 540 eV (around which the plane waves fade out), the Γ point alone, Gaussian smearing of 0.02 eV and a dipole correction. Each gas is one molecule in a box, at the same cutoff. Structures were converged on r²SCAN+rVV10's own forces, to 0.03 eV/Å unless a doubt says otherwise, by our optimiser, in which a learned potential only chooses the next point. Each energy is then a single point with a search for lower electronic states, magnetic ones included. The values in HSE06-D3(BJ), rev-vdW-DF2 and RPBE are such single points on r²SCAN+rVV10's structures, and not those methods' own minima or saddles. RPBE has no dispersion term, so can put a state that dispersion binds, as it does a large adsorbed molecule, far too high.", "search": "Paths were searched with the potential PET-MAD (PET-MAD-S 1.6, learned from r²SCAN without spin), with D3(BJ) added. From 16 choices of reacting atoms it relaxed 224 poses with the bonds half made, tried to climb from 32 of them to saddles, and drove the bonds from 20 other starts, and found 31 paths, repeats included. The choices were of these sorts: H goes to a bridging O that isn't bonded to that Cu atom; H goes to a bridging O of the same Cu atom. 4 of the lowest paths were then tried in DFT. The record gives one that runs downhill from the gas if there is one, and otherwise the lowest, preferring those without side reactions. Each saddle has a negative curvature in DFT, and was followed down on both sides. A lower path, or another reaction altogether, may exist. Any barrier between the gas and the path's start wasn't searched for in DFT.", "zero_point_terms": "They are harmonic, from the vibrations of 12 atoms at and around the reacting bonds, with all the others held. None is given for a value whose free molecule isn't wholly among those atoms.", "warnings": "The optimiser's points go through the program's interface for dynamics, which can warn of a trajectory's energy whenever the search jumps to an unrelated structure. A real change of electronic state at a given structure shows against its single point, and is then listed as a doubt."}, "known_errors": ["This sort of step hasn't been checked against measurements on surfaces.", "A search with twice the effort and another seed led DFT to a highest saddle or a product over 0.1 eV lower in 8 of 28 repeated cases (by up to 1.19 eV), and to another sort of outcome in 3. On bare oxides alone, it found a lower one in 4 of 7. A finer k-mesh changed 14 cases' energies by 0.003 eV on average (0.4% of their mean size), and by at most 0.01.", "Molecules and crystals passed our check of the changes between like cases, against measured or tabulated enthalpies, which include the vibrations that these energies lack. r²SCAN+rVV10's mean errors, with their shares of the enthalpies' mean size, were 0.17 eV (5%) for 19 sublimations of halides, 0.10 eV (9%) for 13 gaseous dimers and adducts, 0.31 eV (33%) for 9 gas reactions that each exchange two to four F for Cl (half of it from InF₃ alone) and 0.33 eV (35%) for 4 reactions that form gaseous acetylacetonates. In the first two groups its values mostly lie above the enthalpies. On r²SCAN+rVV10's structures the four shares were 4, 8, 50 and 52% in HSE06-D3(BJ); 11, 10, 39 and 46% in rev-vdW-DF2; 43, 42, 41 and 53% in RPBE; 4, 5, 35 and 24% in ωB97M-V.", "Energies are electronic ones, extrapolated to no smearing, with no zero-point, thermal or entropy terms and no spin–orbit coupling. They hold for this slab and coverage, and the slab's size wasn't varied for this case."], "doubts": ["This is the stoichiometric face, whose singly bonded Cu atoms move easily. A face without them may be more stable, and wasn't tried."], "reacting_bonds": {"site_and_mechanism": "H goes to a bridging O that isn't bonded to that Cu atom", "bonds_to_form": ["O98–Cu80", "H97–O93"], "bonds_to_break": ["H97–O104"]}, "outcome": "One saddle was found on the path.", "values": [{"quantity": "barrier", "definition": "The energy of the saddle less that of the path's start.", "eV": {"r²SCAN+rVV10": 0.06, "HSE06-D3(BJ)": -0.02, "rev-vdW-DF2": 0.07, "RPBE": 0.09}, "agreement": "The slab's 3 methods with dispersion lie on both sides of zero, and span 0.09 eV.", "zero_point_term_to_add_eV": {"r²SCAN+rVV10": -0.12}}, {"quantity": "saddle's energy from the gas", "definition": "The energy of the saddle less that of the reactants apart. It's negative where the saddle lies below the gas's level.", "eV": {"r²SCAN+rVV10": -1.41, "HSE06-D3(BJ)": -1.59, "rev-vdW-DF2": -1.18, "RPBE": -0.33}, "agreement": "The slab's 3 methods with dispersion agree on the sign, and span 0.41 eV, or 29% of r²SCAN+rVV10's value. RPBE, without dispersion, has the same sign as r²SCAN+rVV10."}, {"quantity": "reverse barrier", "definition": "The energy of the saddle less that of the path's end.", "eV": {"r²SCAN+rVV10": 0.0, "HSE06-D3(BJ)": 0.03, "rev-vdW-DF2": -0.01, "RPBE": -0.01}, "agreement": "The slab's 3 methods with dispersion lie on both sides of zero, and span 0.04 eV.", "zero_point_term_to_add_eV": {"r²SCAN+rVV10": -0.06}}, {"quantity": "adsorption energy", "definition": "The energy of the path's start less that of the reactants apart. It's negative where the gas binds, before it reacts. Only places near the reacting sites were searched.", "eV": {"r²SCAN+rVV10": -1.47, "HSE06-D3(BJ)": -1.56, "rev-vdW-DF2": -1.25, "RPBE": -0.42}, "agreement": "The slab's 3 methods with dispersion agree on the sign, and span 0.31 eV, or 21% of r²SCAN+rVV10's value. RPBE, without dispersion, has the same sign as r²SCAN+rVV10."}, {"quantity": "reaction energy", "definition": "The energy of the path's end less that of the reactants apart. It's negative where the step releases energy. The product is the minimum in which this path ends, and may not be the lowest.", "eV": {"r²SCAN+rVV10": -1.41, "HSE06-D3(BJ)": -1.61, "rev-vdW-DF2": -1.17, "RPBE": -0.32}, "agreement": "The slab's 3 methods with dispersion agree on the sign, and span 0.44 eV, or 31% of r²SCAN+rVV10's value. RPBE, without dispersion, has the same sign as r²SCAN+rVV10."}], "notes": ["In the potential, 2 of the 31 paths that were found reached the product with no saddle.", "No rate is given, since the barrier or the vibrations that were calculated don't support one."], "states": {"about": "All of these are r²SCAN+rVV10's, unless a key names another method. An atom's number is its place in the cell, and a bonded neighbour is any atom within about 1.3 times the sum of the covalent radii, which at a saddle can be a mere contact. Energies count from the surface before the step, with any arriving gas far away. An imaginary wavenumber is from DFT's curvature along a direction that the optimiser's model gave, so its size is a lower limit. Stiff vibrations are the harmonic ones above 1300 cm⁻¹, of the atoms around the reacting bonds alone. A slab's gap and edges are those of the whole thin slab at its k-points, surface states and underside included, so they aren't the material's own. Where a molecule has no bound empty level, its LUMO is a state of its box. The dipole is the whole cell's, and is positive where its positive end is on top.", "in_order": [{"state": "the surface before the step", "is": "a minimum", "bonded_neighbours_Å": {"Cu80": "O72 1.89, Cu81 2.40, Cu87 2.43, Cu61 2.48, Cu90 2.52", "O93": "Cu81 1.80, Cu85 1.80, Cu90 1.81"}, "bader_charges_e": {"Cu80": 0.33, "O93": -1.07}, "gap_eV": {"r²SCAN+rVV10": 0.86, "HSE06-D3(BJ)": 2.01}, "band_edges_from_the_vacuum_eV": {"r²SCAN+rVV10": {"highest_filled": -5.03, "lowest_empty": -4.17}, "HSE06-D3(BJ)": {"highest_filled": -5.62, "lowest_empty": -3.61}}, "dipole_e_Å": 0.13}, {"state": "the arriving gas", "is": "a molecule of C₅H₈O₂", "lengths_Å": {"H97–O104": 1.03}, "stiff_vibrations_per_cm": [1336, 1555, 1634, 2607], "bonded_neighbours_Å": {"H97": "O104 1.03", "O98": "C99 1.25", "O104": "H97 1.03, C102 1.31"}, "bader_charges_e": {"H97": 0.64, "O98": -1.2, "O104": -1.2}, "homo_lumo_gap_eV": {"r²SCAN+rVV10": 4.08, "HSE06-D3(BJ)": 4.96}}, {"state": "the path's start", "is": "a minimum", "energy_eV": -1.47, "lengths_Å": {"O98–Cu80": 1.85, "H97–O93": 1.74, "H97–O104": 1.0}, "stiff_vibrations_per_cm": [1406, 1542, 3083], "bonded_neighbours_Å": {"Cu80": "O72 1.84, O98 1.85, Cu90 2.74, Cu61 2.78, Cu87 2.81", "O93": "Cu85 1.80, Cu81 1.82, Cu90 1.83", "H97": "O104 1.00", "O98": "C99 1.27, Cu80 1.85", "O104": "H97 1.00, C102 1.31"}, "bader_charges_e": {"Cu80": 0.6, "O93": -1.12, "H97": 0.67, "O98": -1.22, "O104": -1.22, "sum over the atoms from the gas": 0.03}, "gap_eV": {"r²SCAN+rVV10": 0.9, "HSE06-D3(BJ)": 2.05}, "dipole_e_Å": 0.97}, {"state": "the saddle", "is": "a saddle", "energy_eV": -1.41, "lengths_Å": {"O98–Cu80": 1.83, "H97–O93": 1.19, "H97–O104": 1.22}, "angles_deg": {"O104–H97–O93": 164}, "imaginary_wavenumber_per_cm": 387, "stiff_vibrations_per_cm": [1316, 1421, 1497, 1568], "bonded_neighbours_Å": {"Cu80": "O98 1.83, O72 1.83, Cu90 2.75, Cu61 2.77", "O93": "H97 1.19, Cu85 1.83, Cu81 1.86, Cu90 1.86", "H97": "O93 1.19, O104 1.22", "O98": "C99 1.28, Cu80 1.83", "O104": "H97 1.22, C102 1.27"}, "bader_charges_e": {"Cu80": 0.59, "O93": -1.17, "H97": 0.66, "O98": -1.22, "O104": -1.23, "sum over the atoms from the gas": -0.02}, "gap_eV": {"r²SCAN+rVV10": 0.9, "HSE06-D3(BJ)": 2.05}, "dipole_e_Å": 0.59, "other_bonds_since_the_reactants": "Cu80–Cu81 parted"}, {"state": "the path's end", "is": "a minimum", "energy_eV": -1.41, "lengths_Å": {"O98–Cu80": 1.83, "H97–O93": 1.11, "H97–O104": 1.32}, "stiff_vibrations_per_cm": [1356, 1509, 1657], "bonded_neighbours_Å": {"Cu80": "O98 1.83, O72 1.84, Cu90 2.74, Cu61 2.76", "O93": "H97 1.11, Cu85 1.83, Cu81 1.86, Cu90 1.87", "H97": "O93 1.11", "O98": "C99 1.28, Cu80 1.83", "O104": "C102 1.26"}, "bader_charges_e": {"Cu80": 0.59, "O93": -1.19, "H97": 0.66, "O98": -1.22, "O104": -1.24, "sum over the atoms from the gas": -0.03}, "gap_eV": {"r²SCAN+rVV10": 0.89, "HSE06-D3(BJ)": 2.05}, "dipole_e_Å": 0.48, "other_bonds_since_the_reactants": "Cu80–Cu81 parted"}]}, "structures": {"about": "Positions in Å of the reacting groups and the atoms that hold them, with the vacuum along +z. The minima and saddles are r²SCAN+rVV10's. The slab is periodic in its plane, so two bonded atoms may be printed a cell apart.", "the path's start": "Cu61 1.22 4.70 11.45; O72 2.66 5.66 12.16; Cu80 2.30 5.34 13.93; Cu81 1.07 2.74 13.74; Cu85 -2.04 2.98 13.88; Cu87 4.04 3.14 13.84; Cu90 -0.43 5.25 13.72; O93 -0.41 3.56 14.41; H97 -0.04 3.83 16.09; O98 1.72 5.03 15.66; C99 2.04 5.52 16.78; C100 3.16 6.51 16.86; C101 1.33 5.15 17.95; C102 0.27 4.28 18.01; C103 -0.36 3.94 19.32; O104 -0.33 3.65 17.03; H105 3.39 6.80 17.88; H106 2.89 7.40 16.27; H107 4.04 6.07 16.38; H108 1.66 5.57 18.89; H109 -1.42 4.22 19.30; H110 0.13 4.44 20.15; H111 -0.32 2.86 19.48", "the saddle": "Cu61 1.22 4.69 11.46; O72 2.67 5.66 12.12; Cu80 2.33 5.37 13.90; Cu81 1.11 2.74 13.74; Cu85 -2.07 2.91 13.88; Cu87 4.08 3.14 13.83; Cu90 -0.41 5.23 13.73; O93 -0.43 3.51 14.43; H97 -0.31 3.59 15.61; O98 1.66 4.96 15.56; C99 1.96 5.32 16.75; C100 3.13 6.23 16.94; C101 1.22 4.86 17.84; C102 0.11 4.01 17.82; C103 -0.51 3.63 19.14; O104 -0.47 3.48 16.82; H105 3.32 6.46 17.98; H106 2.95 7.16 16.39; H107 4.02 5.75 16.50; H108 1.55 5.20 18.82; H109 -1.56 3.93 19.13; H110 -0.01 4.08 19.99; H111 -0.50 2.54 19.23", "the path's end": "Cu61 1.22 4.69 11.46; O72 2.67 5.66 12.12; Cu80 2.32 5.38 13.90; Cu81 1.12 2.76 13.73; Cu85 -2.09 2.92 13.87; Cu87 4.07 3.16 13.84; Cu90 -0.41 5.24 13.72; O93 -0.44 3.51 14.41; H97 -0.34 3.60 15.51; O98 1.64 4.98 15.55; C99 1.93 5.35 16.74; C100 3.11 6.26 16.92; C101 1.20 4.92 17.84; C102 0.07 4.06 17.82; C103 -0.56 3.71 19.15; O104 -0.49 3.54 16.82; H105 3.30 6.51 17.97; H106 2.93 7.19 16.36; H107 3.99 5.78 16.49; H108 1.52 5.27 18.81; H109 -1.60 4.01 19.13; H110 -0.06 4.18 19.99; H111 -0.54 2.63 19.27"}, "run_times": ["search for a molecule's low forms with the learned potential OrbMol-v2 (15 atoms): 105 s on 8 vCPUs (AMD EPYC).", "search for the step's paths with the learned potential PET-MAD and D3(BJ) (111 atoms): 4,637 s on 16 vCPUs (AMD EPYC).", "r²SCAN+rVV10 relaxation, with the learned potential PET-MAD choosing the steps, 9 runs (96 to 111 atoms): 41 to 229 s each on 16 vCPUs (AMD EPYC, Intel Xeon).", "r²SCAN+rVV10 single point, with a search for lower electronic states, 12 runs (96 to 111 atoms): 81 to 488 s each on 16 vCPUs (AMD EPYC, Intel Xeon).", "r²SCAN+rVV10 relaxation of a molecule in the DFT code, with the learned potential PET-MAD choosing the steps (15 atoms): 26 s on 8 vCPUs (AMD EPYC).", "r²SCAN+rVV10 single point of a molecule in the DFT code, with a search for lower electronic states, 2 runs (15 atoms): 35 to 48 s each on 8 vCPUs (AMD EPYC).", "r²SCAN+rVV10 search for saddles and their ends in the DFT code, with the learned potential PET-MAD choosing the steps (111 atoms): 1,173 s on 16 vCPUs (AMD EPYC).", "rev-vdW-DF2 single point of a molecule in the DFT code, with a search for lower electronic states, 2 runs (15 atoms): 24 to 30 s each on 8 vCPUs (AMD EPYC).", "RPBE single point of a molecule in the DFT code, with a search for lower electronic states, 2 runs (15 atoms): 13 to 18 s each on 8 vCPUs (AMD EPYC).", "HSE06-D3(BJ) single point of a molecule in the DFT code, with a search for lower electronic states (15 atoms): 35 s on 8 vCPUs (AMD EPYC).", "rev-vdW-DF2 single point, with a search for lower electronic states, 3 runs (96 to 111 atoms): 81 to 112 s each on 16 vCPUs (AMD EPYC, Intel Xeon).", "RPBE single point, with a search for lower electronic states, 3 runs (96 to 111 atoms): 33 to 65 s each on 16 vCPUs (AMD EPYC).", "HSE06-D3(BJ) single point, with a search for lower electronic states, 3 runs (96 to 111 atoms): 18 to 25 s each on one H200.", "rev-vdW-DF2 single points on 3 structures in the DFT code, with a search for lower electronic states (111 atoms): 216 s on 16 vCPUs (Intel Xeon).", "RPBE single points on 3 structures in the DFT code, with a search for lower electronic states (111 atoms): 138 s on 16 vCPUs (AMD EPYC).", "HSE06-D3(BJ) single points on 3 structures in the DFT code, with a search for lower electronic states (111 atoms): 59 s on one H200.", "r²SCAN+rVV10 force constants by finite differences in the DFT code, 4 runs (96 to 111 atoms): 296 to 1,276 s each on 16 vCPUs (AMD EPYC, Intel Xeon).", "r²SCAN+rVV10 force constants by finite differences in the DFT code (15 atoms): 125 s on 8 vCPUs (AMD EPYC).", "search for low forms with the learned potential PET-MAD and D3(BJ), 3 runs (96 to 111 atoms): 1,841 to 2,227 s each on 16 vCPUs (AMD EPYC, Intel Xeon).", "search for low forms with the learned potential PET-MAD and D3(BJ) (96 atoms): 1,733 s on 32 vCPUs (AMD EPYC).", "r²SCAN+rVV10 relaxation of a molecule in the DFT code, with the learned potential OrbMol-v2 choosing the steps (15 atoms): 28 s on 16 vCPUs (AMD EPYC).", "HSE06-D3(BJ) single point of a molecule in the DFT code, with a search for lower electronic states (15 atoms): 13 s on one H200.", "ωB97M-V single point of a molecule in the DFT code, with a search for lower electronic states (15 atoms): 21 s on one H200."]}